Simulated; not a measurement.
{"material": "amorphous Sn₆₇Ga₁₉Zn₁₄ oxide", "nominal_atomic_percent": {"Ga": 6.87, "O": 63.83, "Sn": 24.23, "Zn": 5.06}, "how_its_cells_were_made": "The learned potential PET-MAD-S 1.6 cooled 6 melts of about 99 atoms (starting temperature 3400 to 3600 K) at 74 to 80 K/ps, with its pressure corrected to DFT's, to 45% of their starting temperature, and then to 300 K in a few ps. VASP, in r²SCAN+rVV10 without spin, then relaxed each glass's atoms and volume at 0 K. Springs kept the hot anions from pairing. So fast a quench leaves more disorder than a real glass has, and the composition may really crystallise or unmix.", "cell": "Number 2 of 6. One cell's values scatter about the glass's.", "atoms_in_the_cell": {"Ga": 8, "O": 65, "Sn": 24, "Zn": 5}, "structure": {"method": "A learned potential's quench, last relaxed in r²SCAN+rVV10 by our DFT code.", "cubic_cell_side_angstrom": 10.762, "positions_angstrom": {"Ga": [[4.58, 2.65, 0.1], [7.86, 6.88, 0.37], [6.75, 0.08, 10.18], [10.21, 3.14, 8.13], [1.04, 0.34, 6.48], [9.54, 7.63, 7.5], [2.83, 2.92, 8.16], [3.72, 1.93, 2.88]], "O": [[0.91, 7.15, 0.18], [4.32, 2.09, 7.21], [0.99, 7.64, 2.97], [7.81, 0.11, 5.35], [5.22, 10.06, 9.44], [6.97, 2.74, 6.66], [3.15, 7.17, 5.91], [1.54, 6.86, 8.46], [9.43, 1.5, 7.72], [3.17, 8.81, 4.2], [2.67, 4.3, 6.9], [0.78, 2.88, 3.53], [3.75, 6.42, 3.14], [0.69, 10.51, 8.29], [9.44, 5.62, 3.59], [0.88, 10.11, 0.37], [7.45, 10.43, 8.4], [3.07, 9.14, 9.16], [8.79, 3.24, 9.37], [5.59, 9.42, 3.83], [2.98, 1.37, 9.3], [2.47, 4.9, 1.69], [3.14, 8.83, 1.38], [7.88, 0.2, 2.59], [8.69, 0.1, 10.51], [9.0, 5.91, 10.12], [10.0, 3.55, 6.26], [3.48, 3.26, 4.29], [3.83, 3.89, 9.48], [5.34, 1.44, 4.41], [5.11, 5.06, 6.06], [2.84, 0.48, 3.47], [6.05, 1.83, 9.96], [3.68, 6.75, 10.76], [0.81, 9.57, 5.27], [0.19, 1.94, 0.72], [0.88, 3.86, 9.01], [7.83, 5.49, 5.64], [4.76, 6.65, 8.31], [8.59, 8.14, 1.43], [5.27, 4.26, 0.83], [5.23, 1.74, 1.8], [9.93, 5.8, 7.73], [8.59, 8.52, 4.0], [6.44, 7.0, 3.19], [8.31, 2.41, 1.44], [9.22, 9.4, 6.77], [5.99, 7.72, 5.93], [10.37, 1.0, 5.32], [10.03, 8.47, 9.13], [7.67, 7.61, 7.74], [10.55, 10.39, 2.81], [1.1, 5.4, 5.03], [2.84, 10.6, 6.45], [5.96, 3.94, 3.58], [6.16, 9.62, 0.91], [10.66, 4.64, 0.76], [6.57, 4.83, 8.76], [10.41, 7.39, 5.76], [7.69, 5.29, 1.51], [6.17, 7.16, 10.54], [1.5, 2.17, 6.79], [2.86, 2.29, 1.18], [8.22, 2.83, 4.1], [5.27, 10.23, 6.58]], "Sn": [[5.08, 5.47, 10.01], [4.79, 7.55, 4.36], [8.64, 1.96, 5.84], [9.44, 10.45, 8.62], [1.21, 8.77, 9.65], [7.08, 9.39, 6.67], [3.98, 0.08, 8.08], [9.57, 0.67, 1.44], [1.51, 7.72, 4.93], [5.19, 3.1, 5.67], [3.09, 6.09, 7.48], [1.64, 3.48, 5.22], [1.17, 3.43, 1.7], [0.2, 5.72, 9.6], [8.77, 4.05, 0.38], [4.14, 10.49, 4.85], [9.68, 10.01, 4.69], [6.86, 1.98, 2.92], [4.57, 8.61, 10.68], [7.48, 5.28, 3.58], [9.9, 5.45, 5.61], [2.4, 6.91, 1.62], [7.15, 9.02, 2.61], [6.5, 6.07, 7.13]], "Zn": [[6.95, 2.9, 8.61], [1.73, 9.93, 2.37], [1.7, 0.99, 10.62], [4.39, 4.73, 2.53], [9.82, 7.39, 2.77]]}}, "density": {"method": "The volume that VASP's r²SCAN+rVV10 gave after the learned potential's quench.", "known_error": "It was 4% from the measured density (root mean square) in 45 oxide glasses and dense films.", "g_per_cm3": 6.36}, "thermal_conductivity": {"method": "Calculated by the harmonic theory of Allen and Feldman, in r²SCAN+rVV10 without spin, by our plane-wave PAW DFT code. That relaxed the cell's atoms again at its volume, to 0.003 eV/Å, and found its force constants by perturbation theory, at 500 eV and Γ. They were interpolated to 4×4×4 wavevectors, with the long-ranged forces of the Born charges. A mode's diffusivity sums its couplings to the others by the heat flux, and we gave that sum's delta function a Gaussian's standard deviation of 1.1 meV, which is four spacings of the lower half of the modes. The modes have Bose–Einstein statistics, and the structure is frozen at every temperature. Anharmonicity, the long free paths of sound waves, any electrons' heat and a film's interfaces are left out.", "known_error": "It usually reads low, and it failed its check on films. For about 55 bulk oxide glasses at room temperature, it gave a median 0.8 of the measured value, and 0.65 to 1.1 for eight in ten. About a quarter of those were measured as diffusivities, which we multiplied by our own heat capacities. For 19 oxide and nitride films the median was 0.8 too, but that range was 0.5 to 1.6, and it predicted the changes between one laboratory's films no better than assuming none. In–Zn and In–Ga–Zn oxides read 0.45 to 0.75, and no oxide of Hf or Zr could be checked. Other temperatures are nearly unchecked, and the cold values can be much lower still, as Si₃N₄'s was at 100 K.", "at_300_k_w_per_m_k": 0.847, "along_x_y_and_z_at_300_k_w_per_m_k": [0.931, 0.822, 0.789], "by_temperature_w_per_m_k": {"100 K": 0.458, "150 K": 0.611, "200 K": 0.718, "250 K": 0.794, "300 K": 0.847, "400 K": 0.913, "500 K": 0.95, "600 K": 0.972}}, "dielectric_response": {"method": "Perturbation theory in r²SCAN+rVV10 by our DFT code, on a shifted 2×2×2 mesh, with the ions' part from the harmonic modes at Γ. One soft mode can dominate that part in a cell.", "known_error": "These weren't themselves checked against measurements. In 356 oxide cells both constants were a median 2% above those of a method in VASP, whose static constant erred by about 25% against measured oxides. That one was 1.6 to 1.8 times too high for five of nine films with much La or Zr, and only 0.4 to 0.6 of the four highest measured constants, those of Nb₂O₅, SrTa₂O₆, LaLuO₃ and a bismuth borate.", "electronic_dielectric_constant": 4.23, "static_dielectric_constant": 14.9, "mean_born_charges_e": {"Ga": 3.12, "O": -2.07, "Sn": 4.1, "Zn": 2.26}}, "run_times": ["r²SCAN+rVV10 relaxation, perturbation theory with a field and Allen–Feldman sums in our DFT code (102 atoms): 623 s on 16 vCPUs (AMD EPYC)."]}